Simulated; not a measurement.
{"formula": "Sc3ZrIr4", "space_group": "R-3m", "property": "magnetic moments under pressure", "method": {"name": "r²SCAN, from cells of slightly less and more volume with the shape and atoms relaxed, at 0 K", "program": "dft", "known_error": "In our tests of r²SCAN on three strongly magnetic metals, the net moment's fall with pressure was within 12% of the measured one in two of them, but three times too small in YFe₂, and in 29 crystals whose d ln m/d ln V was 1 or more, another meta-GGA found no magnetic order in half, and typically differed by a factor of two in the rest."}, "notes": ["The values leave out spin–orbit coupling."], "caution": "Some of these results are doubtful; see the notes after them.", "structure": {"cell": {"a": 4.583, "c": 22.445}, "sites": [["Sc", "3a", 0, 0, 0], ["Sc", "6c", 0, 0, 0.252], ["Zr", "3b", 0, 0, 0.5], ["Ir", "6c", 0, 0, 0.1259], ["Ir", "6c", 0, 0, 0.3759]], "relaxed_in": "r²SCAN", "starting_structure": "a calculated one from the Alexandria database"}, "values": {"log_moment_slope_with_log_volume": null, "hydrostatic_bulk_modulus_GPa": 171}, "ground_state": {"method": "r²SCAN", "program": "dft", "energy_above_hull_meV_per_atom": 27, "magnetic_order": "ferromagnetic", "kind_of_order_is_decided_in_this_method": false}, "notes_on_the_results": {"notes": ["With 2% less and more volume (steps of 0.02 in ln V), and the shape and atoms relaxed, in the same magnetic order, the pressure changes by +3.44 and −3.40 GPa, which is a bulk modulus of 171 GPa. Each 1% of volume changes a by 0.33% and c by 0.34%.", "The moments are lost when squeezed, so no slope is given. From the squeezed cell to the stretched one, the integral of the spin density's size is 0.000, 0.188 and 0.209 μB per atom.", "Its elastic constants didn't settle whether the structure is mechanically stable, and these results are for it with its symmetry kept.", "The remaining notes are on the crystal's structure and ground state.", "The magnetic order is undecided, since the lowest states are too close to rank with confidence. DFT often gives a metal weak moments that the real one lacks, so this one's may not be real."]}, "run_times": {"this_property": ["r²SCAN relaxation in a fixed cell, 6 runs (8 atoms, 864 k-points, spin-polarised): from 15 s (1 step) to 39 s (2 steps) on 16 vCPUs (AMD EPYC), summing to 2.6 min."]}}